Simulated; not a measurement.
{"formula": "Ge3As2Te6", "space_group": "R3m", "property": "Seebeck coefficient against doping and temperature", "of": {"carriers": "holes"}, "method": {"name": "Boltzmann equation at a constant relaxation time, on HSE06's bands with spin–orbit coupling, as our own script fitted them to its levels and r²SCAN's", "program": "The DFT code and BoltzTraP2 26.3.1", "known_error": "In our tests on five undoped semimetals at 300 K, it had the wrong sign in two, and missed the measured coefficients by 8 to 79 μV/K, while it gave another, Fe₂VAl, a false gap of about 1 eV. In later tests with the DFT code on ScAs and WSi₂, whose bands overlap by over 1 eV, it had the right signs, and missed their small coefficients by up to 7 μV/K. Our only test on a doped crystal whose bands overlap by over 0.1 eV in r²SCAN was Cu₃SbSe₄, which is really a semiconductor, and there it missed measured coefficients by up to 370 μV/K. Our checks add no k-points between the lines that a note describes, so a value can occasionally be off by several times what they show, above all where many bands cross near an edge, as in a supercell."}, "notes": ["Each mass is that of one parabolic band with as many holes and the same conductivity or Seebeck coefficient. Those are of the holes alone, and count the undoped crystal's own among them.", "The values without an axis are for grains of all orientations side by side.", "While one sign of carrier conducts, the coefficient depends on how the relaxation time changes with energy, and not on its length. The second set of values has scattering in proportion to the density of states, which in doped crystals missed measurements by more, nearly always falling short, and sometimes had the wrong sign. Among undoped semimetals it had the measured sign in CoSi, NbP, NbAs, TaAs and ScAs, but on r²SCAN's bands not in Fe₂VAl.", "Doping only moves the Fermi level in the static crystal's bands, which is crude at 10²¹ per cm³. Phonon drag and polarons are left out, and whether the crystal can be so doped or so heated isn't calculated."], "caution": "Some of these results are doubtful; see the notes after them.", "values": {"net_doping_per_cm3": [1e+18, 1e+19, 1e+20, 1e+21], "seebeck_coefficient_microvolt_per_K": {"300 K": [46, 47, 45, 7], "600 K": [37, 39, 49, 25], "900 K": [20, 22, 33, 44]}, "seebeck_coefficient_with_scattering_by_density_of_states_microvolt_per_K": {"300 K": [31, 29, 9, 9], "600 K": [31, 30, 23, 5], "900 K": [30, 30, 27, 6]}, "seebeck_coefficient_by_axis_microvolt_per_K": {"a": {"300 K": [46, 46, 44, 6], "600 K": [34, 36, 46, 22], "900 K": [16, 18, 29, 40]}, "c": {"300 K": [48, 48, 50, 12], "600 K": [52, 54, 63, 36], "900 K": [42, 43, 55, 61]}}, "conductivity_over_relaxation_time_1e18_per_ohm_m_s": {"300 K": [20, 21, 27, 45], "600 K": [24, 24, 28, 48], "900 K": [29, 29, 31, 50]}, "conductivity_over_relaxation_time_by_axis_1e18_per_ohm_m_s": {"a": {"300 K": [26, 26, 35, 55], "600 K": [31, 31, 35, 59], "900 K": [37, 37, 39, 61]}, "c": {"300 K": [8.8, 9.1, 12, 26], "600 K": [11, 11, 13, 28], "900 K": [13, 13, 14, 29]}}, "undoped_seebeck_coefficient_microvolt_per_K": {"300 K": 46, "600 K": 37, "900 K": 20}, "undoped_seebeck_coefficient_with_scattering_by_density_of_states_microvolt_per_K": {"300 K": 31, "600 K": 31, "900 K": 30}, "undoped_seebeck_coefficient_by_axis_microvolt_per_K": {"a": {"300 K": 46, "600 K": 34, "900 K": 16}, "c": {"300 K": 48, "600 K": 52, "900 K": 42}}, "undoped_conductivity_over_relaxation_time_1e18_per_ohm_m_s": {"300 K": 20, "600 K": 24, "900 K": 29}, "undoped_conductivity_over_relaxation_time_by_axis_1e18_per_ohm_m_s": {"a": {"300 K": 26, "600 K": 30, "900 K": 37}, "c": {"300 K": 8.8, "600 K": 11, "900 K": 13}}, "undoped_carriers_of_each_sign_per_cm3": {"300 K": 5e+19, "600 K": 9.5e+19, "900 K": 1.6e+20}, "fermi_level_below_the_valence_band_top_eV": {"300 K": [0.1, 0.1, 0.14, 0.39], "600 K": [0.09, 0.1, 0.13, 0.38], "900 K": [0.1, 0.1, 0.13, 0.37]}, "conductivity_mass_in_electron_masses": {"300 K": [0.089, 0.092, 0.13, 0.62], "600 K": [0.15, 0.16, 0.18, 0.58], "900 K": [0.24, 0.24, 0.26, 0.57]}, "seebeck_mass_in_electron_masses": {"300 K": [0.43, 0.43, 0.49, 0.24], "600 K": [0.49, 0.49, 0.49, 0.42], "900 K": [0.5, 0.5, 0.5, 0.55]}, "highest_power_factor_over_relaxation_time_1e10_W_per_m_K2_s": {"300 K": 5.6, "600 K": 7.4, "900 K": 9.8}, "doping_at_that_power_factor_per_cm3": {"300 K": 1e+20, "600 K": 2e+20, "900 K": 1e+21}, "seebeck_coefficient_at_that_power_factor_microvolt_per_K": {"300 K": 45, "600 K": 49, "900 K": 44}, "overlap_of_these_bands_eV": 0.15}, "structure": {"cell": {"a": 4.1, "c": 62.439}, "sites": [["Ge", "3a", 0, 0, 0], ["Ge", "3a", 0, 0, 0.0969], ["Ge", "3a", 0, 0, 0.2733], ["As", "3a", 0, 0, 0.5476], ["As", "3a", 0, 0, 0.823], ["Te", "3a", 0, 0, 0.1855], ["Te", "3a", 0, 0, 0.3565], ["Te", "3a", 0, 0, 0.4644], ["Te", "3a", 0, 0, 0.6303], ["Te", "3a", 0, 0, 0.7403], ["Te", "3a", 0, 0, 0.9065]], "relaxed_in": "r²SCAN+rVV10", "starting_structure": "a calculated one from the Alexandria database"}, "ground_state": {"method": "r²SCAN+rVV10", "program": "dft", "energy_above_hull_meV_per_atom": 21, "magnetic_order": "none"}, "notes_on_the_results": {"notes": ["The bands are r²SCAN's, corrected by a fit to HSE06's own levels at 46 k-points. Near the edges the fit misses a point that is left out of it by about 16 meV, on average.", "The bands have an overlap of 0.15 eV, against an overlap of 0.15 eV in r²SCAN with spin–orbit coupling. A narrow gap or an overlap can change much with the method, and these results with it. HSE06 was made self-consistent on a thin k-mesh, which can widen a narrow gap by about 0.05 eV.", "The sums count the calculated bands' states within 1.2 eV of the band edges, with BoltzTraP2's limit on the Fermi function's argument (fd._FD_XMAX) set to 60. For the second set, our script finds the mean squared velocity at each energy in bins of 0.005 meV, on up to eight randomly shifted k-meshes.", "BoltzTraP2 interpolated the bands from 3,152 k-points that symmetry leaves distinct, and misses further points near the edges by about 1 meV. The crystal's lattice planes lie up to 20.8 Å apart, so each k-point near a band edge was put on a line of 16 across the zone, at right angles to those planes. As a check, the sums were repeated with lines of half as many, and with a Fourier series that is smoother from one line to the next, and on a coarser mesh of the interpolated bands, each time with other random shifts. That changes the given tables of Seebeck coefficients and conductivities by 3% or less, with a coefficient's size taken as at least 86 μV/K and at most 500.", "If the real crystal has a gap, even HSE06 may leave it too narrow or closed, since the structure was relaxed without one, which can move the bonds that set it.", "The undoped crystal's own electrons and holes change the coefficient by 10 μV/K or more up to 10²⁰ per cm³ at 300 K, up to 10²⁰ at 600 K and up to 10²⁰ at 900 K, and the second set's often at heavier doping and lower temperature too. Those values hang on the overlap, and on giving electrons and holes the same relaxation time.", "The undoped values hang on the overlap, and the coefficient above all on the assumption that electrons and holes have the same relaxation time.", "The highest power factor is sought among the dopings of 10¹⁷ to 10²¹ per cm³ that give the coefficient the carriers' own sign, and leave the Fermi level within 0.5 eV of the overlap. At 900 K it is still rising at one of those limits. At 300, 600 and 900 K its coefficient is under 100 μV/K in size, so the carriers' own conduction of heat would leave a poor thermoelectric.", "The remaining notes are on the crystal's structure and ground state.", "Spin–orbit coupling takes the ground state's density of states at the Fermi level from 0.08 to 0.05 per eV per atom."]}, "run_times": {"this_property": ["r²SCAN single point, 2 runs (11 atoms): 10 s (49 k-points) and 27 s (361 k-points) on 4 vCPUs (AMD EPYC).", "r²SCAN single point with band energies, 2 runs (11 atoms, 196 k-points): 11 s (bands at 111 k-points) and 38 s (bands at 267 k-points) on 16 vCPUs (AMD EPYC).", "r²SCAN single point with band energies, 2 runs (11 atoms, 196 k-points): 23 s (bands at 11 k-points) and 28 s (bands at 24 k-points) on 4 vCPUs (AMD EPYC).", "r²SCAN+SOC single point with band energies, 12 runs (11 atoms, 200 k-points): from 21 s (bands at 4 k-points) to 77 s (bands at 88 k-points) on 16 vCPUs (AMD EPYC), summing to 11 min.", "Gaussian-process model of a hybrid's correction to the bands, 4 runs: 4 to 7 s each on 4 vCPUs (AMD EPYC), summing to 21 s.", "HSE06+SOC single point with band energies, 4 runs (11 atoms, 16 k-points, light settings): from 3.0 min (bands at 9 k-points) to 4.0 min (bands at 12 k-points) on 32 vCPUs, summing to 14 min.", "r²SCAN+SOC single point with band energies, 29 runs (11 atoms, 200 k-points): from 2.7 min (bands at 90 k-points) to 8.6 min (bands at 89 k-points) on 16 vCPUs (Intel Xeon), summing to 1.7 h.", "BoltzTraP2, band interpolation and Boltzmann transport, 2 runs (11 atoms, 18 bands, 3,152 irreducible k-points): 2.9 to 3.4 min each on 16 vCPUs (AMD EPYC).", "BoltzTraP2, band interpolation and Boltzmann transport, 2 runs (11 atoms, 18 bands): 83 s (1,584 irreducible k-points) and 2.4 min (3,152 irreducible k-points) on 4 vCPUs (AMD EPYC).", "Together these used 40 vCPU-hours."]}}